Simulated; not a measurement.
{"formula": "PtTeSe4", "space_group": "C2/m", "property": "point defect", "of": {"defect": "interstitial H"}, "method": {"name": "HSE06 supercell at one k-point, with the atoms held where r²SCAN+rVV10 left them after a search in PBEsol, and corrected for its size", "program": "VASP 6.6.1, with our DFT code for the band gap and the permittivities, and pydefect 0.10.1 for the correction", "known_error": "Hydrogen's levels were 0.09 eV from measured ones on average in eight semiconductors."}, "notes": ["Charges from +1 to −1 were calculated, in a supercell of 48 atoms whose images lie 10.1 Å apart. There, at one mean-value k-point, away from Γ, VASP relaxed twelve defect structures with PBEsol, and then, with r²SCAN+rVV10, the best at each charge that the defect held. A relaxation stops, often at its first step in the second functional, once it is predicted to gain under 4 meV more in the first or 8 meV in the second, and that gain is counted. One that runs out of steps may have up to 50 meV left. The size correction (after Kumagai and Oba) uses a static permittivity of 13 to 63 by axis, from our DFT code's perturbation theory with r²SCAN. That functional gives this crystal a direct gap of only 0.40 eV, so the permittivity is a rough one, from a coarse k-mesh that avoids the points of high symmetry.", "Only its likeliest places were calculated, so a lower one may have been missed. Only the nearest neighbours are listed, so longer bonds may be left out.", "The remaining notes are on the crystal's structure and ground state.", "Without spin–orbit coupling, a narrow gap in r²SCAN+rVV10 of a compound of Sb, Te, Hg or Tl can be too wide as well as too narrow."], "values": {"host_band_gap_eV": 0.43, "stable_charges": [1, -1], "transition_levels": [{"charges": "+1/-1", "above_valence_band_eV": 0.17, "below_conduction_band_eV": 0.25}]}, "structure": {"cell": {"a": 12.075, "b": 3.797, "c": 6.588, "beta": 101.02}, "sites": [["Pt", "2a", 0, 0, 0], ["Te", "2d", 0, 0.5, 0.5], ["Se", "4i", 0.1329, 0, 0.3474], ["Se", "4i", 0.3791, 0, 0.0923]], "relaxed_in": "r²SCAN+rVV10", "starting_structure": "a calculated one from the Open Quantum Materials Database"}, "ground_state": {"method": "r²SCAN+rVV10", "program": "our DFT code", "energy_above_hull_meV_per_atom": 63, "magnetic_order": "none"}, "notes_on_the_results": {"notes": ["VASP then ran HSE06 on two of the defect's structures and on the perfect cell, with the atoms held. Those are the states that were stable in r²SCAN or might become so, and the hybrid hasn't tested any other charge. The valence-band top is the perfect cell's highest level, moved by r²SCAN's step from its k-point to the true top, and the gap of 0.4 eV is HSE06's by our DFT code. These values leave out spin–orbit coupling, which widens the ground state's gap by 0.02 eV.", "As the Fermi level rises through the gap, the defect's charge goes from +1 to −1. (+1/−1) lies 0.17 eV above the valence-band top and 0.25 eV below the conduction-band bottom. It takes more than one electron at once (negative U), and there the charge 0 lies 0.17 eV higher by a hydrogen-like estimate.", "Counting from the valence-band top, the study from r²SCAN+rVV10's energies, in the same gap, has (+1/−1) at 0.03 eV.", "At a charge of +1, it has 1 Se at 1.52 Å. At a charge of −1, it has 1 Pt at 1.61 Å and 1 Se at 1.87 Å, and one Se atom has moved 0.8 Å away from it.", "The remaining notes are on the crystal's structure and ground state.", "The crystal's relaxation began in space group P-1 with 6 atoms in the primitive cell, and ended within 0.03 Å of the higher symmetry of space group C2/m."]}, "run_times": {"this_property": ["Our DFT code, r²SCAN single point, 2 runs (6 atoms): 6 s (72 k-points) and 15 s (288 k-points) on 4 vCPUs (AMD EPYC).", "Our DFT code, r²SCAN single point with band energies (6 atoms, 160 k-points, bands at 390 k-points): 10 s on 16 vCPUs (AMD EPYC).", "Our DFT code, r²SCAN single point with band energies, 2 runs (6 atoms, 160 k-points): 14 s (bands at 91 k-points) and 14 s (bands at 90 k-points) on 4 vCPUs (AMD EPYC).", "Our DFT code, HSE06 single point with band energies, 3 runs (6 atoms, 112 k-points): from 3.0 min (bands at 9 k-points) to 4.0 min (bands at 14 k-points) on 16 vCPUs (AMD EPYC), summing to 10 min.", "Our DFT code, HSE06 single point (6 atoms, 112 k-points): 87 s on 16 vCPUs (AMD EPYC).", "Our DFT code, r²SCAN single point with band energies (6 atoms, 128 k-points, bands at 4 k-points): 10 s on 4 vCPUs (AMD EPYC).", "Our DFT code, r²SCAN DFPT permittivity and Born charges with their ground state (6 atoms, 72 k-points): 91 s on 16 vCPUs (AMD EPYC).", "Our DFT code, r²SCAN DFPT Γ-point phonons with their ground state (6 atoms, 72 k-points): 4.5 min on 16 vCPUs (AMD EPYC).", "pydefect, finite-size charge corrections, 14 runs: 2 to 4 s each on 4 vCPUs, summing to 40 s.", "Its runs, timed or not, include those on the perfect crystal, and the semilocal search for the defect's structures."]}}